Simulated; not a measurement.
{"formula": "LuVO4", "space_group": "I4_1/amd", "property": "relaxed structure and ground state", "method": {"name": "PBE+D3", "program": "dft", "in_general": "The crystal is relaxed with density functional theory in a plane-wave PAW code, using PBE+D3, with spin. That is PBE, a GGA functional, with the D3(BJ) correction for dispersion forces. DFT starts from a learned potential's guess (PET-MAD or PET-OMat) where that lies near the starting structure, and from the starting structure too where the guess goes far. A few collinear magnetic orders are tried wherever a moment survives, and the relaxation keeps the starting symmetry unless such an order lowers it. All this is at 0 K, for perfectly ordered crystals, without zero-point energy, spin–orbit coupling or a Hubbard U."}, "values": {"volume_Å3_per_atom": 12.87, "density_g_per_cm3": 6.23, "formation_energy_eV_per_atom": -2.997, "band_gap_eV": 2.91, "least_direct_gap_eV": 2.91, "magnetic_order": "none"}, "structure": {"origin_choice": 2, "cell": {"a": 7.041, "c": 6.232}, "sites": [["Lu", "4a", 0, 0.75, 0.125], ["V", "4b", 0, 0.25, 0.375], ["O", "16h", 0, 0.0625, 0.1997]], "relaxed_in": "PBE+D3", "starting_structure": "a measured one from the Crystallography Open Database", "before_relaxation": {"space_group": "I4_1/amd", "origin_choice": 2, "cell": {"a": 7.023, "c": 6.23}, "sites": [["Lu", "4a", 0, 0.75, 0.125], ["V", "4b", 0, 0.25, 0.375], ["O", "16h", 0, 0.0638, 0.2039]]}}, "measured": ["Measured at 298 K: a = 7.023 Å and c = 6.230 Å (Patwe et al., American Mineralogist, 2009; COD 9013518). The relaxed volume is 0.6% larger. In the measured cell, the relaxed fractional coordinates put every atom within 0.03 Å of its measured place."], "notes_on_the_results": {"notes": ["Relaxed LuVO₄: space group I4_1/amd, 12 atoms in the primitive cell, 12.87 Å³ per atom, 6.23 g/cm³", "Neighbours: Lu has 8 O (4 at 2.25 and 4 at 2.42 Å) [distorted LuO₈ triangular dodecahedron]. V has 4 O at 1.71 Å [VO₄ tetrahedron, angles 101 to 114°]. O has 1 V at 1.71 Å and 2 Lu at 2.25 and 2.42 Å. The shortest Lu–V distance is 3.12 Å, Lu–Lu 3.85 Å and V–V 3.85 Å.", "Formation energy: −2.997 eV per atom, from hcp Lu (space group P6_3/mmc), bcc V (space group Im-3m) and O₂ molecules.", "Magnetism: no moments survive from a start with parallel spins.", "Band gap (PBE+D3): 2.91 eV, direct, at Γ."]}, "run_times": {"this_calculation": ["PBE+D3 single point, 2 runs (12 atoms): 10 s (256 k-points) and 26 s (4×4×4 k-mesh, spin-polarised) on 4 vCPUs.", "PBE+D3 relaxation (12 atoms, 4×4×4 k-mesh, 6 steps): 14 s on 4 vCPUs (AMD EPYC).", "PBE+D3 single point with band energies, 2 runs (12 atoms, 4×4×4 k-mesh): 8 s (bands at 60 k-points) and 22 s (bands at 4 k-points) on 4 vCPUs.", "s-dftd3, D3 dispersion energies at several volumes (12 atoms): 1 s on 4 vCPUs (AMD EPYC).", "Together these used 5.4 vCPU-minutes."]}}